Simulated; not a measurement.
{"material": "amorphous SiO₂/largely crystalline HfO₂ with an oxide layer of 75% Eu and 25% La", "family": "dipole layers between amorphous silica and largely crystalline hafnia", "design": {"dopant": "Eu", "codopant": "La", "share": 25}, "added_cations_1e14_per_cm2": {"Eu": 5.44, "La": 1.81}, "method": "Learned potentials made this structure. NEP89 quenched the two films, and PET-MAD relaxed them, and then, with every mass set to 25 u, melted the middle of the stack at 5000 K, held it at 3200 K for 4.5 ps, cooled it to 1400 K in 9 ps and then to 100 K, and relaxed it. r²SCAN in VASP at 420 eV (PAW, Γ point, dipole correction) then relaxed it for up to 12 steps, towards 0.12 eV/Å. Atoms tagged 0 stayed where the potentials put them, and those tagged 2 moved as one body. A threshold shift is the vacuum step of a blank, which is the same stack with a layer of HfO₂, less this stack's. The learned potential is poor for open 4f shells, so it melted Y in place of Eu, and only the DFT relaxation tells the two apart. There Eu is trivalent, with its 4f electrons held in the core, so their levels are left out of the gap. Our DFT code has no PAW file of Eu, Gd or Yb with 4f in the core, so VASP calculated these cells. The undoped ones are our DFT code's.", "check_against_measurements": "This method missed its check: for six elements, differences between mean shifts were 0.32 V off, where 0.25 was allowed and predicting no change gives 0.44. That supports a large change's direction, and not its size. The other quantities are unchecked. No measured shift was compared for Eu.", "limits": "There is no silicon channel, gate metal or fixed charge, and the layer was put at the interface by hand. The potentials have no explicit long-range electrostatics. PET-MAD's energies favour large dipoles more than r²SCAN's do, so it probably exaggerates differences between layers. The slab's free faces can set its gap. The melt's height is fixed by an assumed volume for each oxide, which the added thickness mostly repeats.", "note": "This is one small glass. Its step scatters from glass to glass by 0.6 to 1.2 V, depending on the layer, so only the mean of many is a prediction. A state's shares are of its weight inside VASP's PAW spheres, and another division would give other shares.", "zero_of_the_shifts": "The blank only adds HfO₂ to HfO₂, which should shift nothing, yet its vacuum step lies 0.26 ± 0.05 V from that of the stack with no layer, for an unknown cause. So the zero of these shifts is unsure by about that much, and those from the blank were mostly more negative than the measured ones.", "threshold_shift_of_all_cells_V": {"mean": -0.453, "standard_error": 0.068, "cells": 128, "mean_from_the_stack_with_no_layer": -0.188}, "r2SCAN": {"vacuum_step_hafnia_less_silica_eV": -1.002, "slab_gap_eV": 4.287, "highest_filled_state_shares": {"O": 0.91, "Si": 0.0, "Hf": 0.03, "Eu": 0.06, "La": 0.0}, "lowest_empty_state_shares": {"O": 0.15, "Si": 0.0, "Hf": 0.58, "Eu": 0.24, "La": 0.02}, "threshold_shift_V": -0.839, "largest_force_left_eV_per_angstrom": 0.535, "dopants": {"Eu": {"effective_coordination_number": 4.82, "oxygen_bond_angstrom": 2.275, "share_of_its_oxygens_on_Si": 0.56, "share_of_its_oxygens_on_Hf": 0.48}, "La": {"effective_coordination_number": 6.48, "oxygen_bond_angstrom": 2.471, "share_of_its_oxygens_on_Si": 0.5, "share_of_its_oxygens_on_Hf": 0.5}}, "Si_O_Si_bridges": 41, "oxygens_on_one_Si": 14, "O_O_bonds": 0}, "structure_from_the_learned_potentials": {"cell_angstrom": [10.5, 10.5, 30.0], "elements": "O Si O Si O O Si Si O Si O Si O O O O Si O O O O Si Si O O O Si O O O O O Si O O O O Si O O O O Si O O Si Si Si O O O Si O O Si O O O O O O Si Si O O O O O Si Si Si Si O Hf O O Hf O O O Hf Hf O O O Hf O Hf O Hf O O Hf O O O O Hf O O O O O Hf Hf O O Hf Hf O O Hf Hf O Hf O O Hf O O O O O O O O Hf O Hf O Hf O O O O O O Hf O O O Hf Hf Hf O O O Eu O O O O Eu Eu Eu La O Eu O O Eu O La O", "tags": "00111000011111000101011110011001010101110110101111110011011000000000001111222222211212111121222212111111212122222222212111122221112212121111211111111111111111111111", "positions_angstrom": [[10.264, 2.8, 5.698], [2.263, 7.018, 7.243], [2.428, 7.207, 14.321], [8.126, 2.298, 11.18], [4.556, 7.835, 10.582], [3.798, 2.827, 8.488], [10.419, 5.594, 7.738], [8.931, 3.667, 6.207], [3.517, 6.931, 6.24], [5.588, 8.44, 11.686], [7.454, 0.909, 10.522], [3.708, 2.455, 10.048], [7.441, 3.745, 10.942], [5.211, 1.882, 10.227], [2.628, 7.058, 8.823], [5.298, 7.05, 8.063], [6.586, 6.3, 8.656], [8.119, 2.018, 12.76], [7.691, 7.498, 8.721], [8.822, 6.214, 10.75], [1.378, 5.684, 7.059], [1.77, 0.99, 11.759], [4.634, 2.067, 14.641], [9.428, 2.417, 10.234], [0.426, 0.233, 11.222], [4.754, 1.205, 6.546], [3.985, 2.627, 6.883], [5.47, 10.055, 11.23], [3.885, 2.838, 13.416], [5.816, 10.239, 8.517], [1.142, 0.468, 6.328], [3.517, 1.419, 15.638], [9.658, 3.0, 8.768], [0.359, 6.763, 12.698], [2.437, 2.69, 6.335], [2.682, 1.258, 10.406], [10.167, 6.987, 8.515], [7.502, 5.333, 11.238], [3.365, 3.692, 11.043], [5.449, 0.76, 14.097], [7.506, 3.908, 5.421], [1.943, 8.682, 10.724], [5.954, 0.482, 9.991], [3.308, 9.922, 7.638], [8.492, 3.106, 16.18], [5.055, 7.336, 6.476], [0.643, 9.486, 10.218], [9.054, 7.378, 9.616], [6.347, 5.826, 10.194], [10.012, 0.851, 16.424], [9.711, 8.677, 10.331], [1.877, 6.382, 13.006], [1.452, 8.335, 6.734], [1.031, 9.946, 8.735], [2.976, 7.48, 10.38], [2.495, 0.106, 12.852], [5.306, 8.948, 6.252], [2.719, 6.458, 11.592], [2.119, 4.784, 13.318], [5.923, 6.235, 5.611], [10.247, 4.506, 8.92], [1.723, 9.815, 7.313], [6.281, 4.722, 6.182], [6.855, 5.044, 7.671], [4.933, 3.802, 6.254], [8.547, 2.899, 7.59], [9.44, 5.187, 6.517], [0.447, 2.175, 8.183], [0.943, 2.064, 6.614], [4.836, 10.209, 7.211], [2.696, 3.502, 12.552], [9.691, 2.357, 16.905], [9.3, 10.324, 19.088], [0.609, 9.186, 19.291], [0.552, 6.336, 24.516], [0.547, 8.777, 24.578], [9.301, 2.389, 24.155], [2.297, 6.385, 22.557], [4.047, 6.334, 24.514], [2.298, 1.137, 22.573], [2.298, 7.631, 24.146], [3.996, 3.914, 19.318], [0.63, 3.142, 16.954], [9.298, 9.11, 22.764], [5.448, 5.429, 18.758], [5.8, 2.389, 24.155], [3.96, 10.463, 20.811], [5.776, 1.424, 20.401], [10.008, 7.585, 15.243], [2.275, 6.576, 20.397], [5.795, 6.389, 22.556], [2.44, 2.613, 18.784], [0.551, 4.972, 23.039], [2.298, 3.855, 22.758], [7.549, 8.777, 24.579], [0.549, 3.534, 24.574], [7.486, 10.481, 20.915], [9.298, 7.633, 24.148], [7.548, 2.461, 20.387], [9.543, 5.18, 18.811], [0.419, 7.65, 20.548], [0.509, 2.483, 20.508], [4.015, 2.542, 20.821], [9.302, 6.304, 20.465], [4.049, 10.224, 23.055], [0.634, 10.487, 20.939], [9.301, 6.385, 22.56], [0.637, 3.881, 19.052], [7.55, 10.225, 23.058], [5.8, 3.86, 22.76], [7.55, 1.092, 24.532], [2.299, 2.387, 24.156], [0.549, 10.224, 23.056], [9.302, 3.855, 22.756], [7.552, 4.971, 23.037], [0.552, 1.09, 24.532], [4.047, 8.776, 24.576], [9.22, 1.368, 20.44], [4.05, 1.09, 24.531], [5.496, 2.73, 18.757], [4.05, 5.236, 20.907], [7.485, 5.292, 20.855], [2.286, 5.181, 18.872], [5.8, 9.114, 22.768], [7.552, 3.534, 24.57], [5.799, 1.141, 22.573], [5.798, 7.632, 24.146], [2.234, 10.491, 18.796], [7.46, 9.376, 19.113], [10.309, 8.357, 17.695], [4.048, 4.971, 23.039], [2.298, 9.11, 22.765], [5.854, 7.99, 18.893], [9.3, 1.136, 22.574], [2.244, 7.937, 18.79], [7.547, 6.337, 24.51], [7.912, 7.728, 20.168], [2.339, 1.312, 20.473], [0.622, 5.143, 20.887], [5.745, 10.499, 18.923], [4.048, 3.532, 24.572], [9.412, 9.294, 16.043], [4.041, 9.095, 18.983], [5.803, 6.556, 20.406], [7.522, 5.563, 12.851], [7.652, 8.934, 17.063], [8.47, 9.454, 14.234], [6.044, 7.375, 16.808], [5.169, 8.415, 13.237], [1.448, 2.467, 12.369], [4.133, 8.516, 16.944], [7.011, 5.574, 16.196], [8.973, 7.467, 13.171], [7.113, 0.023, 12.966], [7.316, 4.119, 14.646], [7.372, 4.03, 18.275], [1.488, 9.628, 15.946], [1.506, 7.568, 16.368], [4.031, 7.722, 20.534], [7.216, 8.313, 11.762], [1.861, 1.147, 16.867], [5.619, 3.136, 15.307], [3.534, 9.535, 14.432], [9.374, 2.457, 18.531]]}, "structure_after_r2SCAN": {"cell_angstrom": [10.5, 10.5, 30.0], "elements": "O Si O Si O O Si Si O Si O Si O O O O Si O O O O Si Si O O O Si O O O O O Si O O O O Si O O O O Si O O Si Si Si O O O Si O O Si O O O O O O Si Si O O O O O Si Si Si Si O Hf O O Hf O O O Hf Hf O O O Hf O Hf O Hf O O Hf O O O O Hf O O O O O Hf Hf O O Hf Hf O O Hf Hf O Hf O O Hf O O O O O O O O Hf O Hf O Hf O O O O O O Hf O O O Hf Hf Hf O O O Eu O O O O Eu Eu Eu La O Eu O O Eu O La O", "tags": "00111000011111000101011110011001010101110110101111110011011000000000001111222222211212111121222212111111212122222222212111122221112212121111211111111111111111111111", "positions_angstrom": [[10.264, 2.8, 5.698], [2.263, 7.018, 7.243], [2.377, 7.1, 14.136], [8.083, 2.259, 11.077], [4.499, 7.833, 10.606], [3.798, 2.827, 8.488], [10.419, 5.594, 7.738], [8.931, 3.667, 6.207], [3.517, 6.931, 6.24], [5.582, 8.367, 11.687], [7.484, 0.836, 10.444], [3.742, 2.407, 10.026], [7.384, 3.677, 10.713], [5.231, 1.821, 10.225], [2.628, 7.058, 8.823], [5.298, 7.05, 8.063], [6.586, 6.3, 8.656], [7.989, 2.062, 12.672], [7.691, 7.498, 8.721], [8.766, 6.122, 10.663], [1.378, 5.684, 7.059], [1.835, 0.902, 11.708], [4.613, 1.821, 14.727], [9.457, 2.391, 10.236], [0.445, 0.204, 11.208], [4.754, 1.205, 6.546], [3.985, 2.627, 6.883], [5.484, 10.001, 11.256], [4.126, 2.688, 13.395], [5.816, 10.239, 8.517], [1.142, 0.468, 6.328], [3.343, 1.149, 15.467], [9.658, 3.0, 8.768], [0.352, 6.319, 12.529], [2.437, 2.69, 6.335], [2.685, 1.226, 10.336], [10.167, 6.987, 8.515], [7.432, 5.243, 11.12], [3.459, 3.605, 11.075], [5.489, 0.543, 14.214], [7.506, 3.908, 5.421], [1.851, 8.558, 10.744], [5.958, 0.415, 10.0], [3.308, 9.922, 7.638], [8.306, 2.893, 15.89], [5.055, 7.336, 6.476], [0.621, 9.446, 10.205], [9.041, 7.353, 9.61], [6.253, 5.806, 10.16], [9.783, 0.613, 16.144], [9.688, 8.64, 10.354], [1.892, 6.152, 12.89], [1.452, 8.335, 6.734], [1.031, 9.946, 8.735], [2.947, 7.42, 10.376], [2.602, -0.065, 12.692], [5.306, 8.948, 6.252], [2.74, 6.291, 11.495], [2.352, 4.639, 13.374], [5.923, 6.235, 5.611], [10.247, 4.506, 8.92], [1.723, 9.815, 7.313], [6.281, 4.722, 6.182], [6.855, 5.044, 7.671], [4.933, 3.802, 6.254], [8.547, 2.899, 7.59], [9.44, 5.187, 6.517], [0.447, 2.175, 8.183], [0.943, 2.064, 6.614], [4.836, 10.209, 7.211], [2.874, 3.348, 12.593], [9.461, 2.108, 16.642], [9.083, 9.964, 18.823], [0.378, 8.823, 19.087], [0.288, 5.967, 24.206], [0.283, 8.408, 24.267], [9.038, 2.021, 23.844], [2.034, 6.016, 22.247], [3.783, 5.966, 24.204], [2.035, 0.768, 22.263], [2.034, 7.262, 23.836], [3.738, 3.547, 19.074], [0.392, 2.901, 16.726], [9.034, 8.741, 22.454], [5.176, 5.009, 18.54], [5.537, 2.02, 23.845], [3.711, 10.088, 20.52], [5.52, 1.053, 20.117], [9.93, 7.253, 15.066], [2.051, 6.209, 20.132], [5.531, 6.02, 22.246], [2.17, 2.279, 18.554], [0.287, 4.603, 22.729], [2.035, 3.486, 22.447], [7.286, 8.409, 24.269], [0.285, 3.165, 24.263], [7.232, 10.106, 20.611], [9.035, 7.264, 23.837], [7.277, 2.079, 20.099], [9.272, 4.822, 18.546], [0.178, 7.271, 20.299], [0.238, 2.11, 20.21], [3.752, 2.166, 20.567], [9.045, 5.951, 20.172], [3.785, 9.855, 22.745], [0.378, 10.137, 20.675], [9.038, 6.016, 22.25], [0.366, 3.562, 18.808], [7.286, 9.856, 22.747], [5.536, 3.491, 22.45], [7.286, 0.723, 24.222], [2.035, 2.018, 23.845], [0.285, 9.855, 22.746], [9.039, 3.486, 22.445], [7.288, 4.603, 22.726], [0.288, 0.721, 24.222], [3.783, 8.407, 24.265], [8.956, 1.018, 20.143], [3.786, 0.721, 24.22], [5.204, 2.332, 18.517], [3.757, 4.875, 20.636], [7.241, 4.944, 20.57], [2.027, 4.851, 18.589], [5.536, 8.745, 22.457], [7.289, 3.165, 24.26], [5.536, 0.772, 22.263], [5.534, 7.263, 23.836], [1.981, 10.138, 18.563], [7.23, 9.022, 18.808], [10.106, 7.961, 17.513], [3.785, 4.602, 22.728], [2.034, 8.741, 22.454], [5.63, 7.614, 18.491], [9.036, 0.767, 22.264], [2.03, 7.607, 18.595], [7.283, 5.968, 24.2], [7.645, 7.354, 19.843], [2.076, 0.962, 20.202], [0.367, 4.777, 20.595], [5.503, 10.117, 18.644], [3.784, 3.164, 24.261], [9.433, 9.015, 15.863], [3.836, 8.742, 18.742], [5.595, 6.204, 20.076], [7.405, 5.419, 12.718], [7.537, 8.738, 16.78], [8.565, 9.242, 14.053], [5.905, 7.307, 16.261], [5.252, 8.276, 13.277], [1.602, 2.335, 12.453], [3.802, 8.26, 16.673], [6.774, 5.387, 15.928], [8.986, 7.216, 13.034], [7.164, -0.068, 12.953], [7.068, 3.883, 14.402], [7.042, 3.658, 17.938], [1.166, 9.311, 15.79], [1.428, 7.164, 16.262], [3.85, 7.343, 20.236], [7.195, 8.203, 11.624], [1.615, 0.891, 16.673], [5.511, 2.853, 15.54], [3.42, 9.306, 14.347], [9.098, 2.127, 18.252]]}, "run_times": ["melt and quench of 2 cells with the learned potential PET-MAD, 64 runs (164 atoms): 1,841 to 7,386 s each on 4 vCPUs (AMD EPYC, Intel Xeon).", "r²SCAN relaxation in VASP, 128 runs (164 atoms): 1,684 to 7,032 s each on 16 vCPUs (AMD EPYC, Intel Xeon).", "HSE06 single point in VASP, 4 runs (164 atoms): 1,469 to 5,395 s each on 16 vCPUs (AMD EPYC, Intel Xeon)."]}